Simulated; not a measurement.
{"formula": "Ba3Ge2N2", "space_group": "P2_1/m", "property": "phonon spectrum", "method": {"name": "harmonic phonons by finite displacements in r²SCAN+rVV10", "program": "The DFT code for the forces and phonopy 4.13 for the interpolation, with our own scripts for the force constants and sums", "known_error": "In our tests on crystals that r²SCAN makes metals without moments, the entropy at 298 K was typically 2% from the measured one and at worst 13% too low (13 crystals), the highest optical frequency at Γ, without any longitudinal shift, typically 4% and at worst 14% (14), and the zone's boundary wasn't tested."}, "notes": ["The force constants are from frozen waves at 10 distinct wavevectors, on a superlattice that is at least 16 Å across.", "The k-mesh stands for a supercell 37 Å across, and not the 48 or more that we aim at in a metal, to keep within our limits on one calculation's memory and time. The softest waves were calculated again with more k-points.", "The electrons are smeared by 0.15 eV, which weakens any anomaly that comes from the Fermi surface.", "The sums over the modes are given whether or not the crystal survives to each temperature, and leave out anharmonicity, thermal expansion and the electrons' part.", "The k-points can move a metal's low modes far: in our tests a denser mesh raised one by half in one metal, and made a large imaginary one real in another.", "An instability that the Fermi surface causes between the calculated wavevectors could be missed, as could a weak one to a uniform strain.", "The Debye temperature is that of a Debye spectrum with the same mean frequency, and can lie far from the usual one, which rests on the sound waves.", "The dispersion's lines are in the reciprocal axes of the conventional cell, and run from Γ up to the wave that doubles the primitive cell. A point with * is interpolated, which is least sure for the lowest branches, and can make a real mode imaginary.", "Wavevectors q are in the reciprocal axes of the conventional cell."], "values": {"has_imaginary_modes": false, "highest_frequency_cm-1": 631, "optical_frequencies_at_gamma_cm-1": [49, 62, 65, 66, 70, 72, 79, 80, 81, 83, 86, 89, 100, 105, 109, 110, 113, 117, 127, 134, 135, 159, 161, 174, 178, 228, 231, 235, 236, 237, 240, 256, 263, 393, 410, 557, 583, 589, 631], "frequencies_at_zone_boundary_cm-1": {"q = (1/2, 0, 0)": [24, 36, 37, 52, 58, 65, 67, 68, 73, 74, 75, 79, 81, 84, 85, 99, 102, 107, 108, 109, 118, 129, 134, 134, 160, 161, 177, 184, 227, 231, 235, 236, 239, 240, 256, 263, 398, 409, 560, 583, 585, 627], "q = (0, 0, 1/2)": [34, 36, 36, 43, 47, 57, 65, 73, 75, 76, 80, 82, 84, 86, 89, 94, 99, 101, 111, 115, 125, 125, 134, 135, 161, 166, 173, 180, 228, 232, 233, 237, 240, 242, 257, 260, 389, 414, 556, 580, 607, 616], "q = (1/2, 0, 1/2)": [34, 37, 43, 48, 53, 60, 64, 72, 73, 74, 76, 80, 83, 84, 90, 97, 98, 102, 103, 111, 123, 130, 134, 134, 161, 163, 177, 182, 228, 230, 235, 237, 240, 244, 257, 260, 391, 414, 554, 575, 614, 614], "q = (1/2, 1/2, 1/2)": [65, 65, 68, 68, 77, 77, 80, 80, 88, 88, 92, 92, 96, 96, 99, 99, 108, 108, 111, 111, 124, 124, 140, 140, 158, 158, 164, 164, 208, 208, 212, 212, 275, 275, 299, 299, 345, 345, 564, 564, 592, 592], "q = (1/2, 1/2, 0)": [65, 65, 68, 68, 77, 77, 80, 80, 90, 90, 92, 92, 98, 98, 100, 100, 101, 101, 116, 116, 120, 120, 141, 141, 160, 160, 163, 163, 208, 208, 212, 212, 276, 276, 300, 300, 345, 345, 564, 564, 593, 593], "q = (0, 1/2, 0)": [67, 67, 76, 76, 78, 78, 83, 83, 89, 89, 91, 91, 94, 94, 97, 97, 104, 104, 110, 110, 119, 119, 141, 141, 161, 161, 164, 164, 210, 210, 211, 211, 275, 275, 301, 301, 344, 344, 564, 564, 592, 592], "q = (0, 1/2, 1/2)": [67, 67, 75, 75, 77, 77, 79, 79, 86, 86, 89, 89, 98, 98, 100, 100, 104, 104, 111, 111, 123, 123, 141, 141, 158, 158, 165, 165, 210, 210, 211, 211, 276, 276, 300, 300, 344, 344, 564, 564, 593, 593]}, "dispersion_cm-1": {"(ζ, 0, 0)": {"ζ = 0": [0, 0, 0, 49, 62, 65, 66, 70, 72, 79, 80, 81, 83, 86, 89, 100, 105, 109, 110, 113, 117, 127, 134, 135, 159, 161, 174, 178, 228, 231, 235, 236, 237, 240, 256, 263, 393, 410, 557, 583, 589, 631], "ζ = 1/4*": [14, 22, 35, 44, 63, 65, 65, 69, 72, 74, 80, 81, 84, 84, 88, 99, 103, 105, 109, 112, 117, 128, 134, 135, 160, 161, 175, 181, 228, 231, 235, 236, 238, 240, 256, 263, 395, 410, 558, 583, 587, 629], "ζ = 1/2": [24, 36, 37, 52, 58, 65, 67, 68, 73, 74, 75, 79, 81, 84, 85, 99, 102, 107, 108, 109, 118, 129, 134, 134, 160, 161, 177, 184, 227, 231, 235, 236, 239, 240, 256, 263, 398, 409, 560, 583, 585, 627]}, "(0, ζ, 0)": {"ζ = 0": [0, 0, 0, 49, 62, 65, 66, 70, 72, 79, 80, 81, 83, 86, 89, 100, 105, 109, 110, 113, 117, 127, 134, 135, 159, 161, 174, 178, 228, 231, 235, 236, 237, 240, 256, 263, 393, 410, 557, 583, 589, 631], "ζ = 1/4*": [34, 45, 63, 67, 72, 77, 78, 81, 83, 85, 86, 89, 89, 90, 92, 97, 103, 105, 107, 113, 119, 121, 140, 148, 159, 160, 168, 169, 212, 213, 213, 214, 259, 264, 276, 281, 368, 381, 558, 574, 577, 611], "ζ = 1/2": [67, 67, 76, 76, 78, 78, 83, 83, 89, 89, 91, 91, 94, 94, 97, 97, 104, 104, 110, 110, 119, 119, 141, 141, 161, 161, 164, 164, 210, 210, 211, 211, 275, 275, 301, 301, 344, 344, 564, 564, 592, 592]}, "(0, 0, ζ)": {"ζ = 0": [0, 0, 0, 49, 62, 65, 66, 70, 72, 79, 80, 81, 83, 86, 89, 100, 105, 109, 110, 113, 117, 127, 134, 135, 159, 161, 174, 178, 228, 231, 235, 236, 237, 240, 256, 263, 393, 410, 557, 583, 589, 631], "ζ = 1/4*": [19, 20, 37, 45, 55, 57, 63, 69, 76, 80, 81, 82, 84, 89, 90, 97, 100, 103, 110, 115, 120, 127, 134, 135, 160, 164, 173, 179, 228, 231, 234, 237, 237, 242, 256, 262, 390, 412, 556, 580, 598, 626], "ζ = 1/2": [34, 36, 36, 43, 47, 57, 65, 73, 75, 76, 80, 82, 84, 86, 89, 94, 99, 101, 111, 115, 125, 125, 134, 135, 161, 166, 173, 180, 228, 232, 233, 237, 240, 242, 257, 260, 389, 414, 556, 580, 607, 616]}}, "density_of_states": {"bin_width_cm-1": 40, "percent_of_modes": [2, 18, 30, 10, 7, 10, 7, 2, 2, 2, 1, 0, 0, 2, 6, 2]}, "mean_frequency_cm-1": 187, "mean_frequency_by_element_cm-1": {"Ba": 93, "Ge": 156, "N": 358}, "debye_temperature_of_the_mean_frequency_K": 358, "widest_gap_cm-1": 139, "branch_groups": [{"branches": 24, "range_cm-1": [0, 148], "kinetic_energy_percent": {"Ba": 71, "Ge": 28}}, {"branches": 4, "range_cm-1": [155, 184], "kinetic_energy_percent": {"Ge": 63, "Ba": 23, "N": 15}}, {"branches": 8, "range_cm-1": [204, 301], "kinetic_energy_percent": {"N": 72, "Ge": 27}}, {"branches": 2, "range_cm-1": [344, 414], "kinetic_energy_percent": {"N": 87, "Ge": 13}}, {"branches": 4, "range_cm-1": [553, 631], "kinetic_energy_percent": {"N": 89, "Ge": 11}}], "zero_point_energy_meV_per_atom": 34.8, "vibrational_free_energy_meV_per_atom": {"50 K": 34, "100 K": 29, "200 K": 8, "298 K": -24, "600 K": -164, "1000 K": -407}, "vibrational_entropy_J_per_K_mol_atoms": {"50 K": 5.1, "100 K": 13.8, "200 K": 26.7, "298 K": 35.4, "600 K": 51.9, "1000 K": 64.5}, "isochoric_heat_capacity_J_per_K_mol_atoms": {"50 K": 9.1, "100 K": 15.9, "200 K": 20.9, "298 K": 22.7, "600 K": 24.3, "1000 K": 24.7}, "isochoric_specific_heat_at_298_K_J_per_g_K": 0.271, "mean_on_site_force_constant_N_per_m": {"Ba": 80, "Ge": 150, "N": 126}, "rms_displacement_along_one_axis_at_298_K_Å": {"Ba": 0.099, "Ge": 0.103, "N": 0.11}, "rms_displacement_along_one_axis_at_0_K_Å": {"Ba": 0.039, "Ge": 0.045, "N": 0.066}, "rms_displacement_by_axis_at_298_K_Å": {"Ba": {"a": 0.098, "b": 0.103, "c": 0.096}, "Ge": {"a": 0.102, "b": 0.107, "c": 0.101}, "N": {"a": 0.117, "b": 0.119, "c": 0.095}}}, "structure": {"cell": {"a": 9.627, "b": 4.016, "c": 10.111, "beta": 113.66}, "sites": [["Ba", "2e", 0.0284, 0.25, 0.1738], ["Ba", "2e", 0.6158, 0.25, 0.8572], ["Ba", "2e", 0.8129, 0.25, 0.4415], ["Ge", "2e", 0.2469, 0.25, 0.8467], ["Ge", "2e", 0.4222, 0.25, 0.4452], ["N", "2e", 0.0702, 0.25, 0.6756], ["N", "2e", 0.181, 0.25, -0.0017]], "relaxed_in": "r²SCAN+rVV10", "starting_structure": "a measured one from the Crystallography Open Database"}, "ground_state": {"method": "r²SCAN+rVV10", "program": "dft", "energy_above_hull_meV_per_atom": 0, "magnetic_order": "none"}, "notes_on_the_results": {"notes": ["The zone's boundary is listed only where a wave doubles the cell. The softest mode there has 78% of its kinetic energy on Ba and 16% on Ge, and moves the atoms mostly along b."]}, "run_times": {"this_property": ["r²SCAN+rVV10 single point, 178 runs: from 9 s (14 atoms, 128 k-points) to 3.5 min (56 atoms, 32 k-points) on 16 vCPUs, summing to 3.2 h.", "phonopy, phonon spectrum and thermal properties from given force constants (14 atoms): 3 s on 4 vCPUs (AMD EPYC).", "phonopy, phonon density of states from given force constants (14 atoms): 2 s on 4 vCPUs (AMD EPYC).", "phonopy, phonon dispersion from given force constants (14 atoms): 2 s on 4 vCPUs (AMD EPYC).", "Together these used 52 vCPU-hours."]}}